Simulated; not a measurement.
{"formula": "Mg3Pt3Al", "space_group": "Cmmm", "property": "Bader charges", "method": {"name": "r²SCAN, with Bader's analysis of the density", "program": "our DFT code", "known_error": "In our tests on over 100 crystals, our DFT code's and VASP's mean charges of an element differed by 0.01 e in the median, and by about 0.3 e at most, in perchlorates, where our DFT code's match a calculation with all the electrons."}, "notes": ["Sites are numbered by element in the order of the structure's list, and are given only where an element's atoms differ by 0.05 e or more.", "A Bader charge is not an oxidation state: in a salt it's usually smaller, and in an alloy it also counts how the atoms share the space.", "Our own script averages the atoms' charges, and gives any maximum of the density on a bond between two like atoms of a non-metal or metalloid to those atoms.", "Electrons between the atoms, as in an electride, count as an atom's unless the density has a maximum there.", "The values leave out spin–orbit coupling."], "structure": {"cell": {"a": 8.837, "b": 9.247, "c": 5.83}, "sites": [["Mg", "4g", 0.2519, 0, 0], ["Mg", "4h", 0.2732, 0, 0.5], ["Mg", "4i", 0, 0.253, 0], ["Pt", "4k", 0, 0, 0.2547], ["Pt", "8m", 0.25, 0.25, 0.257], ["Al", "4j", 0, 0.2286, 0.5]], "relaxed_in": "r²SCAN", "starting_structure": "a calculated one from the Alexandria database"}, "values": {"mean_charges_e": {"Mg": 1.58, "Pt": -2.19, "Al": 1.84}, "charges_of_unlike_sites_e": {"Pt1": -1.76, "Pt2": -2.41}, "mean_basin_volumes_Å3": {"Mg": 6.3, "Pt": 30.6, "Al": 8.4}}, "ground_state": {"method": "r²SCAN", "program": "our DFT code", "energy_above_hull_meV_per_atom": 81, "magnetic_order": "none"}, "run_times": {"this_property": ["Our DFT code, r²SCAN single point with Bader charges (14 atoms, 360 k-points): 12 s on 16 vCPUs (AMD EPYC)."]}}